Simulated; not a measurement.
{"formula": "Rb3SbSe4", "space_group": "Pnma", "property": "Bader charges", "method": {"name": "r²SCAN+rVV10, with Bader's analysis of the density", "program": "our DFT code", "known_error": "In our tests on over 100 crystals, our DFT code's and VASP's mean charges of an element differed by 0.01 e in the median, and by about 0.3 e at most, in perchlorates, where our DFT code's match a calculation with all the electrons."}, "notes": ["Sites are numbered by element in the order of the structure's list, and are given only where an element's atoms differ by 0.05 e or more.", "A Bader charge is not an oxidation state: in a salt it's usually smaller, and in an alloy it also counts how the atoms share the space.", "Our own script averages the atoms' charges, and gives any maximum of the density on a bond between two like atoms of a non-metal or metalloid to those atoms.", "The values leave out spin–orbit coupling.", "The remaining notes are on the crystal's structure and ground state.", "The gap in r²SCAN+rVV10 is typically 20 to 30% too narrow, by our tests."], "structure": {"cell": {"a": 9.85, "b": 11.433, "c": 10.134}, "sites": [["Rb", "4c", 0.1382, 0.25, 0.0884], ["Rb", "8d", 0.0587, 0.5441, 0.3028], ["Sb", "4c", 0.2213, 0.25, 0.5221], ["Se", "4c", -0.0046, 0.25, 0.4099], ["Se", "4c", 0.1847, 0.25, 0.764], ["Se", "8d", 0.1521, 0.5698, 0.9639]], "relaxed_in": "r²SCAN+rVV10", "starting_structure": "a calculated one from the Materials Project"}, "values": {"mean_charges_e": {"Rb": 0.81, "Sb": 1.18, "Se": -0.91}, "charges_of_unlike_sites_e": {"Se1": -0.95, "Se2": -0.93, "Se3": -0.87}, "mean_basin_volumes_Å3": {"Rb": 29.8, "Sb": 22.3, "Se": 43.1}}, "ground_state": {"method": "r²SCAN+rVV10", "program": "our DFT code", "energy_above_hull_meV_per_atom": 0, "magnetic_order": "none"}, "run_times": {"this_property": ["Our DFT code, r²SCAN+rVV10 single point with Bader charges (32 atoms, 36 k-points): 39 s on 16 vCPUs (AMD EPYC)."]}}